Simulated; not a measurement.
{"formula": "Ca4Pt3Au", "space_group": "P4/mmm", "property": "orbital make-up of the electronic states", "method": {"name": "r²SCAN, with Löwdin's projections of the states", "program": "our DFT code", "known_error": "In our tests on 61 crystals, our DFT code and VASP agreed within 0.05 eV on a centre and 1 point on a share nine times in ten, but another choice of orbitals often changes a share by 10 to 60% of itself, and typically moves a centre by 0.1 eV, or by 0.3 for an early metal's d and 0.7 for a metal's p."}, "notes": ["Our DFT code projects the states on free atoms' orbitals, made orthogonal by Löwdin's method, and our own script averages over energy, so counts and shares are approximate.", "A shell's centre is the mean energy of the middle 80% of its filled states, over all its element's atoms, and its marks are the means around their 10% and 90% points. Its count includes its share of the bonds, so a formally empty shell has one too.", "Energies are from the Fermi level, and states are counted down to −12 eV. A shell may have gaps between its marks, so its centre is a mean and needn't be a level. Weight in a distant band can pull a mark far out, and the centre too.", "Densities of states are of both spins, and are converged to about 5%, except beside narrow peaks and in dips. Those at the Fermi level are averaged over about 0.1 eV, so beside a steep edge they take in its tail.", "The empty d shell of Ca is projected on for the shares, and not for the counts.", "The d shell of Ca is wide enough to take in part of the neighbours' states, so its weight at the Fermi level can be too high.", "These states are calculated without spin–orbit coupling, which would split Au 5d and Pt 5d."], "caution": "Some of these results are doubtful; see the notes after them.", "values": {"filled_shells": {"Pt 5d": {"electrons_per_atom": 9.5, "centre_eV": -2.7, "lower_mark_eV": -3.6, "upper_mark_eV": -1.8}, "Au 5d": {"electrons_per_atom": 9.8, "centre_eV": -4.88, "lower_mark_eV": -5.1, "upper_mark_eV": -4.1}}, "states_at_the_fermi_level_per_eV_per_atom": 0.21, "mean_states_per_eV_per_atom_in_ranges_from_the_fermi_level": {"−1.5 to 0 eV": 0.29, "−0.3 to 0 eV": 0.19, "0 to 0.3 eV": 0.31, "0 to 1.5 eV": 0.47}, "shares_at_the_fermi_level_percent": {"Ca 3d": 35, "Pt 5d": 15, "Au 5d": 1, "the rest": 49}, "states_at_the_fermi_level_per_eV_per_atom_of_its_element": {"Ca 3d": 0.15, "Pt 5d": 0.086, "Au 5d": 0.024}}, "structure": {"cell": {"a": 4.955, "c": 7.005}, "sites": [["Ca", "4i", 0, 0.5, 0.2422], ["Pt", "1a", 0, 0, 0], ["Pt", "1b", 0, 0, 0.5], ["Pt", "1c", 0.5, 0.5, 0], ["Au", "1d", 0.5, 0.5, 0.5]], "relaxed_in": "r²SCAN", "starting_structure": "a calculated one from the Alexandria database"}, "ground_state": {"method": "r²SCAN", "program": "our DFT code", "energy_above_hull_meV_per_atom": 33, "magnetic_order": "none"}, "notes_on_the_results": {"notes": ["Within 1.5 eV of the Fermi level the density of states, per eV and atom and averaged over about 0.1 eV, is highest (0.56) at +1.00 eV. Within 1.5 eV of the Fermi level it is lowest (0.19) at −0.20 eV.", "The rest of the states lies in shells that aren't named, such as most elements' outer s, or in no orbital, as between the atoms. At the Fermi level it is so large that the named shells are a poor description. Most metals' empty p shells aren't projected on, so their neighbours' counts and shares take in part of that weight."]}, "run_times": {"this_property": ["Our DFT code, r²SCAN single point with density of states, 2 runs (8 atoms, 245 k-points, 1,690-point k-mesh for the density of states): 14 s each on 16 vCPUs (AMD EPYC).", "Of these, the runs added for the analysis of the shells (methods run: r²SCAN) used 3.7 vCPU-minutes.", "Of these, the runs added for the analysis of the Fermi level (methods run: r²SCAN) used 3.7 vCPU-minutes.", "A calculation may also rest on runs that weren't added for it."]}}